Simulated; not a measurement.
{"material": "amorphous SiO₂/largely crystalline HfO₂ with an oxide layer of 50% Eu and 50% Zr", "family": "dipole layers between amorphous silica and largely crystalline hafnia", "design": {"dopant": "Zr", "codopant": "Eu", "share": 50}, "added_cations_1e14_per_cm2": {"Eu": 3.63, "Zr": 3.63}, "method": "Learned potentials made this structure. NEP89 quenched the two films, and PET-MAD relaxed them, and then, with every mass set to 25 u, melted the middle of the stack at 5000 K, held it at 3200 K for 4.5 ps, cooled it to 1400 K in 9 ps and then to 100 K, and relaxed it. r²SCAN in VASP at 420 eV (PAW, Γ point, dipole correction) then relaxed it for up to 12 steps, towards 0.12 eV/Å. Atoms tagged 0 stayed where the potentials put them, and those tagged 2 moved as one body. A threshold shift is the vacuum step of a blank, which is the same stack with a layer of HfO₂, less this stack's. The learned potential is poor for open 4f shells, so it melted Y in place of Eu, and only the DFT relaxation tells the two apart. There Eu is trivalent, with its 4f electrons held in the core, so their levels are left out of the gap. Our DFT code has no PAW file of Eu, Gd or Yb with 4f in the core, so VASP calculated these cells. The undoped ones are our DFT code's.", "check_against_measurements": "This method missed its check: for six elements, differences between mean shifts were 0.32 V off, where 0.25 was allowed and predicting no change gives 0.44. That supports a large change's direction, and not its size. The other quantities are unchecked. No measured shift was compared for Eu. No measured shift was compared for Zr.", "limits": "There is no silicon channel, gate metal or fixed charge, and the layer was put at the interface by hand. The potentials have no explicit long-range electrostatics. PET-MAD's energies favour large dipoles more than r²SCAN's do, so it probably exaggerates differences between layers. The slab's free faces can set its gap. The melt's height is fixed by an assumed volume for each oxide, which the added thickness mostly repeats.", "note": "This is one small glass. Its step scatters from glass to glass by 0.6 to 1.2 V, depending on the layer, so only the mean of many is a prediction. A state's shares are of its weight inside VASP's PAW spheres, and another division would give other shares.", "zero_of_the_shifts": "The blank only adds HfO₂ to HfO₂, which should shift nothing, yet its vacuum step lies 0.26 ± 0.05 V from that of the stack with no layer, for an unknown cause. So the zero of these shifts is unsure by about that much, and those from the blank were mostly more negative than the measured ones.", "threshold_shift_of_all_cells_V": {"mean": -0.274, "standard_error": 0.07, "cells": 127, "mean_from_the_stack_with_no_layer": -0.013}, "r2SCAN": {"vacuum_step_hafnia_less_silica_eV": 0.012, "slab_gap_eV": 3.99, "highest_filled_state_shares": {"O": 0.95, "Si": 0.0, "Hf": 0.05, "Zr": 0.0, "Eu": 0.0}, "lowest_empty_state_shares": {"O": 0.27, "Si": 0.08, "Hf": 0.03, "Zr": 0.52, "Eu": 0.1}, "threshold_shift_V": -1.689, "largest_force_left_eV_per_angstrom": 0.092, "dopants": {"Eu": {"effective_coordination_number": 5.81, "oxygen_bond_angstrom": 2.319, "share_of_its_oxygens_on_Si": 0.17, "share_of_its_oxygens_on_Hf": 0.67}, "Zr": {"effective_coordination_number": 4.1, "oxygen_bond_angstrom": 2.004, "share_of_its_oxygens_on_Si": 0.08, "share_of_its_oxygens_on_Hf": 0.46}}, "Si_O_Si_bridges": 46, "oxygens_on_one_Si": 4, "O_O_bonds": 0}, "structure_from_the_learned_potentials": {"cell_angstrom": [10.5, 10.5, 29.0], "elements": "O O O O Si O O Si Si Si O O Si O O O O Si Si O O O O O Si Si O Si O O O O O Si Si Si O Si Si Si Si O O O O O O Si O O O O O O O O O O Si Si Si O O Si O O Si O O O Si O O O Hf O O Hf O O O Hf O O Hf O Hf Hf O O O O Hf Hf Hf O O O Hf Hf O O O O O O O Hf Hf Hf Hf O O Hf Hf O O O O Hf O O Hf Hf O Hf O Hf O O O Hf O O O O O O Hf O O O O O O O Zr O O O O O O O Zr Zr Eu O Eu O O Zr O Eu O Eu", "tags": "0100101111100111011011101001101010000000011100100110101000010000011011102121121212222122211211122112222222111111122211111211211212121212222212111111111111111111111111", "positions_angstrom": [[6.782, 2.084, 7.283], [9.506, 8.505, 10.383], [2.41, 1.189, 8.08], [6.141, 0.869, 5.043], [1.844, 5.317, 11.804], [6.708, 7.78, 6.311], [5.389, 7.477, 11.96], [10.325, 0.98, 11.272], [10.034, 5.083, 9.621], [6.494, 8.574, 11.504], [2.573, 3.828, 11.799], [4.824, 8.987, 5.164], [7.979, 6.825, 6.73], [4.865, 2.151, 11.784], [4.799, 6.083, 9.694], [0.873, 5.462, 10.505], [10.348, 5.186, 7.965], [2.383, 0.384, 9.512], [8.412, 7.57, 9.617], [9.706, 1.882, 7.685], [1.302, 0.932, 10.61], [7.839, 8.37, 12.359], [8.788, 6.06, 10.037], [5.014, 4.557, 7.48], [5.185, 0.805, 10.858], [10.426, 5.354, 6.349], [1.465, 5.712, 5.898], [9.048, 3.501, 11.947], [2.098, 9.34, 9.138], [2.702, 5.34, 8.175], [9.506, 3.711, 10.346], [10.083, 3.88, 5.793], [7.544, 2.919, 12.128], [9.359, 0.531, 8.52], [7.016, 2.098, 5.67], [4.957, 0.007, 5.771], [5.346, 5.989, 5.221], [6.513, 0.741, 8.14], [1.21, 9.049, 7.803], [5.143, 7.518, 5.831], [9.977, 2.309, 6.139], [6.927, 8.146, 9.993], [8.04, 9.806, 14.385], [1.452, 5.703, 13.286], [9.336, 6.486, 5.854], [7.905, 10.429, 8.158], [3.759, 0.352, 10.316], [2.366, 6.455, 7.048], [0.948, 1.643, 5.804], [5.897, 10.085, 11.654], [6.108, 1.206, 9.619], [7.331, 5.355, 6.919], [9.907, 10.217, 12.249], [8.602, 1.874, 5.33], [4.052, 3.569, 9.715], [1.222, 7.476, 7.594], [6.362, 3.542, 5.27], [3.753, 7.246, 6.694], [2.174, 0.802, 6.484], [4.604, 6.252, 11.298], [5.979, 4.816, 6.2], [10.334, 9.829, 8.079], [5.356, 10.391, 7.369], [4.13, 4.898, 8.796], [1.809, 9.721, 6.456], [3.018, 6.514, 11.574], [4.094, 3.525, 11.335], [3.577, 0.885, 5.664], [9.283, 0.928, 10.065], [4.981, 4.775, 11.938], [9.407, 8.647, 12.008], [8.545, 7.534, 8.049], [7.646, 5.617, 22.13], [9.315, 1.794, 20.28], [2.394, 6.736, 22.427], [2.382, 7.003, 20.314], [9.37, 4.303, 19.803], [9.396, 1.485, 22.428], [7.665, 9.987, 18.382], [7.644, 8.143, 21.938], [0.679, 9.766, 14.536], [4.144, 4.152, 23.527], [4.136, 2.896, 21.944], [5.894, 8.109, 23.89], [2.394, 1.487, 22.428], [6.461, 4.064, 15.191], [5.896, 6.735, 22.422], [4.144, 9.402, 23.525], [2.397, 5.302, 23.957], [0.638, 1.835, 18.35], [9.414, 9.596, 20.067], [0.641, 8.143, 21.941], [7.664, 8.443, 19.847], [2.389, 0.522, 18.574], [4.161, 3.145, 19.782], [5.898, 5.301, 23.951], [0.642, 2.893, 21.946], [5.919, 4.311, 20.089], [5.758, 0.414, 18.564], [5.895, 1.485, 22.427], [9.395, 2.858, 23.899], [2.392, 8.109, 23.896], [5.894, 0.049, 23.954], [2.396, 0.051, 23.955], [4.144, 0.37, 22.135], [7.644, 2.893, 21.943], [4.145, 1.793, 18.244], [5.811, 5.824, 18.696], [7.681, 3.23, 19.8], [0.661, 3.277, 19.767], [4.096, 8.43, 19.859], [0.863, 4.661, 18.217], [7.91, 2.091, 18.035], [0.644, 9.398, 23.526], [7.645, 9.397, 23.524], [9.395, 0.048, 23.955], [5.964, 1.764, 20.172], [5.878, 9.51, 20.07], [4.162, 7.092, 18.338], [9.463, 0.586, 18.617], [9.382, 7.077, 20.158], [7.645, 0.368, 22.137], [2.47, 5.771, 18.682], [0.664, 8.876, 16.382], [9.394, 8.106, 23.893], [0.63, 8.411, 19.861], [0.621, 9.802, 18.295], [7.646, 4.151, 23.523], [1.521, 7.357, 15.394], [9.394, 5.3, 23.953], [2.442, 1.797, 20.256], [0.645, 4.15, 23.53], [2.381, 0.018, 16.524], [5.894, 2.86, 23.895], [4.164, 4.609, 18.263], [0.645, 0.366, 22.136], [0.647, 5.615, 22.137], [2.393, 2.86, 23.9], [9.397, 6.734, 22.424], [4.136, 8.145, 21.941], [4.088, 9.816, 18.392], [4.144, 5.619, 22.136], [2.344, 9.557, 20.091], [9.491, 10.491, 16.479], [2.454, 4.318, 20.128], [9.344, 4.7, 12.941], [4.129, 0.069, 15.467], [8.121, 2.083, 14.845], [7.327, 7.326, 18.128], [9.476, 7.669, 16.205], [3.792, 9.216, 14.162], [7.401, 4.651, 18.047], [4.889, 1.618, 14.444], [10.345, 7.717, 12.864], [9.477, 0.455, 14.48], [7.938, 3.494, 16.403], [10.148, 6.05, 14.466], [10.065, 2.17, 12.342], [7.686, 9.007, 16.39], [0.948, 7.293, 18.163], [9.397, 4.728, 16.126], [6.423, 2.679, 13.827], [5.914, 6.999, 20.325], [2.051, 8.107, 13.538], [5.83, 10.286, 16.521], [9.507, 5.939, 18.114]]}, "structure_after_r2SCAN": {"cell_angstrom": [10.5, 10.5, 29.0], "elements": "O O O O Si O O Si Si Si O O Si O O O O Si Si O O O O O Si Si O Si O O O O O Si Si Si O Si Si Si Si O O O O O O Si O O O O O O O O O O Si Si Si O O Si O O Si O O O Si O O O Hf O O Hf O O O Hf O O Hf O Hf Hf O O O O Hf Hf Hf O O O Hf Hf O O O O O O O Hf Hf Hf Hf O O Hf Hf O O O O Hf O O Hf Hf O Hf O Hf O O O Hf O O O O O O Hf O O O O O O O Zr O O O O O O O Zr Zr Eu O Eu O O Zr O Eu O Eu", "tags": "0100101111100111011011101001101010000000011100100110101000010000011011102121121212222122211211122112222222111111122211111211211212121212222212111111111111111111111111", "positions_angstrom": [[6.782, 2.084, 7.283], [9.556, 8.491, 10.398], [2.41, 1.189, 8.08], [6.141, 0.869, 5.043], [1.901, 5.332, 11.805], [6.708, 7.78, 6.311], [5.44, 7.471, 11.955], [10.388, 0.985, 11.263], [10.071, 5.081, 9.632], [6.547, 8.579, 11.522], [2.615, 3.833, 11.796], [4.824, 8.987, 5.164], [7.979, 6.825, 6.73], [4.877, 2.138, 11.771], [4.839, 6.089, 9.658], [0.907, 5.469, 10.516], [10.348, 5.186, 7.965], [2.423, 0.378, 9.507], [8.455, 7.571, 9.628], [9.706, 1.882, 7.685], [1.36, 0.953, 10.595], [7.904, 8.406, 12.363], [8.819, 6.054, 10.036], [5.014, 4.557, 7.48], [5.212, 0.799, 10.871], [10.426, 5.354, 6.349], [1.465, 5.712, 5.898], [9.129, 3.506, 11.953], [2.116, 9.337, 9.122], [2.702, 5.34, 8.175], [9.556, 3.7, 10.337], [10.083, 3.88, 5.793], [7.631, 2.909, 12.136], [9.359, 0.531, 8.52], [7.016, 2.098, 5.67], [4.957, 0.007, 5.771], [5.346, 5.989, 5.221], [6.513, 0.741, 8.14], [1.21, 9.049, 7.803], [5.143, 7.518, 5.831], [9.977, 2.309, 6.139], [6.977, 8.154, 10.008], [8.335, 9.803, 14.374], [1.602, 5.716, 13.311], [9.336, 6.486, 5.854], [7.905, 10.429, 8.158], [3.805, 0.31, 10.294], [2.366, 6.455, 7.048], [0.948, 1.643, 5.804], [5.925, 10.078, 11.661], [6.125, 1.199, 9.621], [7.331, 5.355, 6.919], [10.038, 10.218, 12.24], [8.602, 1.874, 5.33], [4.07, 3.571, 9.712], [1.222, 7.476, 7.594], [6.362, 3.542, 5.27], [3.753, 7.246, 6.694], [2.174, 0.802, 6.484], [4.661, 6.252, 11.268], [5.979, 4.816, 6.2], [10.334, 9.829, 8.079], [5.356, 10.391, 7.369], [4.13, 4.898, 8.796], [1.809, 9.721, 6.456], [3.075, 6.512, 11.516], [4.135, 3.522, 11.339], [3.577, 0.885, 5.664], [9.326, 0.913, 10.07], [5.035, 4.779, 11.907], [9.488, 8.663, 12.034], [8.545, 7.534, 8.049], [7.94, 5.841, 22.153], [9.59, 1.962, 20.307], [2.688, 6.96, 22.45], [2.668, 7.202, 20.344], [9.647, 4.444, 19.82], [9.69, 1.708, 22.451], [7.948, 10.125, 18.44], [7.937, 8.367, 21.961], [0.928, 9.82, 14.557], [4.438, 4.376, 23.55], [4.43, 3.12, 21.966], [6.188, 8.333, 23.912], [2.687, 1.711, 22.451], [6.654, 4.092, 15.22], [6.19, 6.959, 22.444], [4.437, 9.626, 23.547], [2.69, 5.526, 23.979], [0.915, 1.975, 18.41], [9.699, 9.772, 20.119], [0.935, 8.366, 21.963], [7.945, 8.616, 19.898], [2.658, 0.683, 18.622], [4.437, 3.328, 19.828], [6.191, 5.525, 23.973], [0.936, 3.117, 21.968], [6.201, 4.498, 20.157], [6.051, 0.597, 18.616], [6.189, 1.709, 22.449], [9.689, 3.081, 23.921], [2.686, 8.333, 23.919], [6.188, 0.273, 23.976], [2.689, 0.275, 23.977], [4.438, 0.594, 22.157], [7.938, 3.117, 21.965], [4.417, 1.952, 18.302], [6.089, 5.982, 18.773], [7.949, 3.39, 19.849], [0.956, 3.44, 19.802], [4.384, 8.619, 19.882], [1.183, 4.806, 18.256], [8.145, 2.194, 18.094], [0.938, 9.622, 23.548], [7.939, 9.621, 23.546], [9.689, 0.272, 23.978], [6.251, 1.958, 20.204], [6.15, 9.698, 20.092], [4.453, 7.251, 18.394], [9.736, 0.728, 18.672], [9.678, 7.27, 20.198], [7.939, 0.592, 22.159], [2.762, 5.937, 18.739], [0.92, 8.975, 16.454], [9.687, 8.33, 23.916], [0.916, 8.583, 19.899], [0.874, 9.949, 18.338], [7.94, 4.375, 23.546], [1.73, 7.423, 15.446], [9.687, 5.524, 23.975], [2.72, 1.993, 20.281], [0.939, 4.374, 23.552], [2.577, 0.121, 16.581], [6.187, 3.084, 23.917], [4.446, 4.771, 18.328], [0.939, 0.59, 22.158], [0.94, 5.839, 22.159], [2.687, 3.084, 23.923], [9.69, 6.958, 22.446], [4.43, 8.369, 21.963], [4.375, 9.981, 18.377], [4.437, 5.843, 22.158], [2.631, 9.746, 20.101], [9.759, 10.575, 16.505], [2.737, 4.505, 20.179], [9.446, 4.709, 12.932], [4.361, 0.137, 15.611], [8.323, 2.096, 14.908], [7.594, 7.451, 18.202], [9.748, 7.756, 16.276], [4.074, 9.22, 14.356], [7.619, 4.758, 18.074], [5.058, 1.627, 14.453], [10.453, 7.755, 12.878], [9.73, 0.503, 14.503], [8.126, 3.554, 16.464], [10.308, 6.103, 14.513], [10.147, 2.179, 12.33], [7.896, 9.083, 16.441], [1.261, 7.47, 18.191], [9.617, 4.739, 16.174], [6.625, 2.663, 13.907], [6.197, 7.202, 20.365], [2.288, 8.182, 13.577], [6.135, 10.532, 16.58], [9.774, 6.07, 18.148]]}, "run_times": ["melt and quench of 2 cells with the learned potential PET-MAD, 64 runs (166 atoms): 3,130 to 5,239 s each on 4 vCPUs (AMD EPYC, Intel Xeon).", "r²SCAN relaxation in VASP, 128 runs (166 atoms): 823 to 12,157 s each on 16 vCPUs (AMD EPYC, Intel Xeon).", "HSE06 single point in VASP, 4 runs (166 atoms): 1,653 to 2,322 s each on 16 vCPUs (AMD EPYC, Intel Xeon)."]}